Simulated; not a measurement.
{"material": "amorphous Y₀.₈Ta₀.₂O₁.₇ on GaN", "family": "amorphous insulators on GaN and silicon carbide", "design": {"channel": "GaN", "host": "Y", "guest": "Ta", "share": 0.2, "nitrogen": 0}, "what": "one cell of amorphous Y₀.₈Ta₀.₂O₁.₇", "formula": "Ta7Y29O61", "method": "Quenched from the melt with the learned potential PET-MAD, which also gave the vibrations, and relaxed with its cell in r²SCAN (our DFT code). The gap with vibrations is from one snapshot, so its difference from the gap at rest is noisy. A gap is at Γ. It passes over one filled level for every 20 anions, and up to as many empty ones that are spread over fewer than ten atoms. The optical permittivity is from r²SCAN in VASP.", "check_against_measurements": {"summary": "Barriers for holes were compared with 18 photoemission values from three groups, mostly of simple oxides on GaN. A change of insulator within one group's values was 0.63 eV off, against 1.03 eV for predicting no change, but among the metal oxides alone it was hardly better than predicting no change. Barriers for electrons failed the same check (1.6 eV off, no better than no change), and oxynitrides, the interface's own dipole and the other properties are unchecked.", "properties": {"barrier for holes": {"bar": "missed, with an error in a change of 0.63 eV, where 0.5 was allowed and predicting no change gives 1.03", "least_change_taken_as_resolved": "0.65 eV"}}, "failed": {"barrier for electrons": "an error in a change of 1.63 eV, against a bar of 0.50 and 1.60 for predicting no change"}}, "known_limit": "Against 12 measured cases on GaN and SiC, ten of this method's conduction edges were within about 0.8 eV, as often high as low. MgO's was about 3 eV too low, and that of an oxide of Al and Ti 1.5 eV too high. So a change in the barrier for electrons between insulators was no better than predicting none.", "caveats": ["By our own rule, a cell is partly crystallised if its cations' strongest Bragg peak is over half a perfect crystal's. Glassy ones have 0.15 to 0.4 of it, and some lie between.", "The hybrid's gaps of these glasses can miss those of real films by about 2 eV either way. Silica's is 9.9 eV against a measured 8.9 (Afanas'ev and Stesmans, 2000), and MgO's barriers on GaN are 2.3 eV for holes and 0.1 for electrons, against a measured 1.2 and 2.8 (Supardan and colleagues, 2019)."], "quench_ps": 14.1, "partly_crystallised": false, "density_g_cm3": 5.969, "optical_permittivity_zz": 4.012, "gap_ev": {"r2scan": 4.255, "hse06": 5.335, "dielectric_dependent_pbe0": 6.094, "dielectric_dependent_pbe0_with_vibrations": 5.781}, "cations": {"Ta": {"anions_around": 6.0, "median_bond_angstrom": 1.987}, "Y": {"anions_around": 6.69, "median_bond_angstrom": 2.319}}, "largest_force_left_ev_angstrom": 0.056, "structure_from_learned_potential": {"lattice_angstrom": [[11.025, 0.0, 0.0], [0.0, 11.025, 0.0], [0.0, 0.0, 11.025]], "sites_fractional": [["O", 0.3879, 0.4247, 0.2074], ["Y", 0.2208, 0.207, 0.7462], ["O", 0.7194, 0.8371, 0.5944], ["O", 0.5216, 0.0741, 0.3368], ["Y", 0.8976, 0.6618, 0.3618], ["O", 0.7512, 0.1122, 0.5836], ["O", 0.8339, 0.0151, 0.7945], ["Y", 0.412, 0.7048, 0.0417], ["O", 0.5529, 0.3114, 0.3788], ["O", 0.5888, 0.6672, 0.1336], ["O", 0.4598, 0.5536, 0.4547], ["O", 0.449, 0.8295, 0.8865], ["O", 0.4673, 0.893, 0.6368], ["O", 0.288, 0.3079, 0.4013], ["Ta", 0.7621, 0.0389, 0.9651], ["Y", 0.763, 0.428, 0.5381], ["O", 0.7101, 0.8774, 0.9977], ["O", 0.2826, 0.6717, 0.6472], ["Y", 0.6052, 0.9207, 0.2226], ["Y", 0.1137, 0.8615, 0.5929], ["O", 0.2788, 0.0704, 0.3289], ["O", 0.0429, 0.2481, 0.5962], ["Y", 0.1196, 0.1386, 0.4318], ["Y", 0.1109, 0.8825, 0.9102], ["Y", 0.0938, 0.6484, 0.1047], ["O", 0.1767, 0.5331, 0.368], ["O", 0.7852, 0.2736, 0.4035], ["O", 0.4682, 0.2224, 0.0633], ["O", 0.4237, 0.9255, 0.1186], ["O", 0.0693, 0.3124, 0.3239], ["O", 0.9926, 0.0144, 0.3168], ["O", 0.9919, 0.0258, 0.5851], ["Y", 0.4278, 0.3708, 0.5373], ["Ta", 0.2114, 0.3978, 0.2588], ["O", 0.6748, 0.0916, 0.1062], ["Y", 0.2559, 0.902, 0.2343], ["Y", 0.6064, 0.198, 0.7371], ["O", 0.0409, 0.5497, 0.6811], ["O", 0.2111, 0.7085, 0.942], ["Y", 0.0854, 0.1652, 0.0363], ["Y", 0.3132, 0.6745, 0.4017], ["O", 0.7305, 0.0283, 0.3534], ["O", 0.261, 0.4002, 0.6493], ["O", 0.2452, 0.8526, 0.4448], ["O", 0.8298, 0.3034, 0.698], ["Y", 0.8895, 0.3784, 0.2511], ["Y", 0.6087, 0.532, 0.805], ["O", 0.719, 0.4511, 0.9439], ["O", 0.9157, 0.0326, 0.0498], ["O", 0.0604, 0.7833, 0.2539], ["Y", 0.8426, 0.941, 0.4855], ["Y", 0.5664, 0.5148, 0.278], ["Y", 0.0945, 0.4283, 0.5278], ["O", 0.9637, 0.7916, 0.0342], ["O", 0.9988, 0.7939, 0.7595], ["Y", 0.3389, 0.3635, 0.0006], ["O", 0.4164, 0.2203, 0.8167], ["Ta", 0.377, 0.7903, 0.7334], ["Y", 0.8968, 0.3645, 0.8945], ["O", 0.5894, 0.3948, 0.6616], ["Y", 0.6558, 0.29, 0.0595], ["O", 0.1241, 0.9639, 0.1032], ["Y", 0.7813, 0.6794, 0.0549], ["Ta", 0.9145, 0.6448, 0.7661], ["O", 0.2418, 0.0845, 0.582], ["Y", 0.3949, 0.0021, 0.485], ["Ta", 0.9615, 0.9077, 0.184], ["O", 0.7065, 0.5946, 0.4093], ["Ta", 0.9119, 0.1499, 0.689], ["Y", 0.2095, 0.5345, 0.7962], ["Y", 0.4074, 0.21, 0.2579], ["O", 0.0058, 0.1831, 0.8307], ["O", 0.4925, 0.8179, 0.3762], ["O", 0.2316, 0.2478, 0.1476], ["O", 0.1729, 0.472, 0.1095], ["Y", 0.5902, 0.7162, 0.5157], ["O", 0.7448, 0.2103, 0.9041], ["O", 0.761, 0.6957, 0.8543], ["Y", 0.6573, 0.8549, 0.7796], ["O", 0.2932, 0.7037, 0.2015], ["O", 0.9255, 0.4821, 0.4381], ["O", 0.9147, 0.5734, 0.1805], ["O", 0.7897, 0.5667, 0.6731], ["Ta", 0.654, 0.1636, 0.431], ["O", 0.9649, 0.563, 0.9074], ["O", 0.2375, 0.8889, 0.7524], ["O", 0.1785, 0.3562, 0.8861], ["O", 0.5335, 0.6875, 0.7106], ["O", 0.4161, 0.5313, 0.9127], ["O", 0.7025, 0.4079, 0.1996], ["O", 0.8121, 0.8247, 0.2382], ["Y", 0.4211, 0.0506, 0.9512], ["O", 0.5202, 0.1619, 0.5582], ["O", 0.2214, 0.0758, 0.9115], ["O", 0.9633, 0.7824, 0.4975], ["O", 0.5963, 0.033, 0.8531], ["O", 0.9312, 0.2951, 0.0729]]}, "structure_after_r2scan": {"lattice_angstrom": [[10.903, -0.347, 0.176], [-0.347, 11.296, 0.076], [0.176, 0.076, 10.902]], "sites_fractional": [["O", 0.3836, 0.4307, 0.1952], ["Y", 0.2174, 0.2076, 0.7446], ["O", 0.7189, 0.836, 0.5863], ["O", 0.5204, 0.0804, 0.3377], ["Y", 0.8961, 0.6735, 0.3704], ["O", 0.7565, 0.1149, 0.5827], ["O", 0.8428, 0.0003, 0.788], ["Y", 0.4113, 0.702, 0.0438], ["O", 0.5502, 0.3137, 0.3746], ["O", 0.5848, 0.6563, 0.1262], ["O", 0.4578, 0.5538, 0.4465], ["O", 0.4509, 0.8257, 0.8841], ["O", 0.4704, 0.8859, 0.6287], ["O", 0.2848, 0.2961, 0.4007], ["Ta", 0.7734, 0.0317, 0.9577], ["Y", 0.7594, 0.4357, 0.5318], ["O", 0.7087, 0.8745, 0.9898], ["O", 0.2817, 0.6623, 0.6512], ["Y", 0.6057, 0.9293, 0.2259], ["Y", 0.111, 0.8796, 0.5956], ["O", 0.2785, 0.0647, 0.3314], ["O", 0.0511, 0.2435, 0.5978], ["Y", 0.1234, 0.1448, 0.4296], ["Y", 0.1153, 0.8861, 0.9125], ["Y", 0.0889, 0.6522, 0.1084], ["O", 0.1959, 0.5167, 0.3897], ["O", 0.7836, 0.2859, 0.3979], ["O", 0.4817, 0.2112, 0.0666], ["O", 0.4264, 0.9212, 0.1168], ["O", 0.0621, 0.3096, 0.3354], ["O", 0.9947, 0.0189, 0.315], ["O", 0.9892, 0.0331, 0.5841], ["Y", 0.424, 0.3762, 0.5314], ["Ta", 0.2104, 0.3963, 0.2638], ["O", 0.6855, 0.0819, 0.1009], ["Y", 0.2581, 0.8976, 0.2405], ["Y", 0.6115, 0.2211, 0.7491], ["O", 0.0282, 0.5188, 0.7256], ["O", 0.2118, 0.7001, 0.9405], ["Y", 0.0832, 0.1827, 0.0272], ["Y", 0.3152, 0.6753, 0.4062], ["O", 0.7294, 0.0393, 0.3548], ["O", 0.2594, 0.397, 0.6551], ["O", 0.2493, 0.849, 0.452], ["O", 0.8372, 0.3084, 0.682], ["Y", 0.9055, 0.4006, 0.2391], ["Y", 0.6042, 0.5354, 0.801], ["O", 0.6848, 0.396, 0.9015], ["O", 0.9269, 0.0294, 0.043], ["O", 0.0583, 0.7886, 0.2569], ["Y", 0.8432, 0.9495, 0.4784], ["Y", 0.571, 0.5091, 0.2694], ["Y", 0.0828, 0.4271, 0.5425], ["O", 0.9676, 0.7966, 0.0349], ["O", 0.0066, 0.7825, 0.7617], ["Y", 0.3652, 0.3478, 0.9902], ["O", 0.4178, 0.2279, 0.8247], ["Ta", 0.3748, 0.7852, 0.7329], ["Y", 0.899, 0.3679, 0.8727], ["O", 0.5842, 0.4046, 0.6517], ["Y", 0.6838, 0.2747, 0.0618], ["O", 0.1364, 0.9625, 0.1052], ["Y", 0.7819, 0.6925, 0.0601], ["Ta", 0.9084, 0.6407, 0.7799], ["O", 0.2382, 0.0797, 0.5873], ["Y", 0.3935, 0.0054, 0.4929], ["Ta", 0.9702, 0.9127, 0.1837], ["O", 0.7056, 0.5928, 0.4094], ["Ta", 0.9079, 0.1505, 0.6869], ["Y", 0.2221, 0.526, 0.8057], ["Y", 0.4057, 0.2104, 0.2586], ["O", 0.007, 0.1922, 0.8272], ["O", 0.494, 0.8143, 0.3698], ["O", 0.2314, 0.2551, 0.1466], ["O", 0.1107, 0.4669, 0.1502], ["Y", 0.5879, 0.7144, 0.51], ["O", 0.7678, 0.1933, 0.8868], ["O", 0.7497, 0.6914, 0.8551], ["Y", 0.6552, 0.858, 0.7745], ["O", 0.2826, 0.6999, 0.2032], ["O", 0.9337, 0.4979, 0.4394], ["O", 0.9032, 0.5942, 0.1889], ["O", 0.7935, 0.5678, 0.6727], ["Ta", 0.6552, 0.1688, 0.4326], ["O", 0.9236, 0.5658, 0.9347], ["O", 0.2437, 0.8859, 0.7514], ["O", 0.1856, 0.3483, 0.9049], ["O", 0.5302, 0.6873, 0.7075], ["O", 0.4105, 0.5303, 0.9095], ["O", 0.7121, 0.416, 0.1836], ["O", 0.81, 0.8345, 0.2405], ["Y", 0.4237, 0.0462, 0.9504], ["O", 0.5265, 0.1654, 0.566], ["O", 0.2158, 0.0772, 0.9064], ["O", 0.9632, 0.7995, 0.4984], ["O", 0.597, 0.0364, 0.8472], ["O", 0.9134, 0.2978, 0.0628]]}, "run_times": ["r²SCAN and HSE06 on the channel's crystal in our DFT code (4 atoms): 11 s on 16 vCPUs (Intel Xeon).", "melt, quench and vibrations of the glass with PET-MAD, 6 runs (97 atoms): 1,615 to 3,636 s each on 4 vCPUs (AMD EPYC).", "r²SCAN relaxation of the glass in our DFT code, 6 runs (97 atoms): 122 to 611 s each on 16 vCPUs (AMD EPYC, Intel Xeon).", "levels of the glass in our DFT code, once with HSE06 and twice with dielectric-dependent PBE0, 6 runs (97 atoms): 213 to 469 s each on 16 vCPUs (AMD EPYC, Intel Xeon).", "melt and quench of the insulator on the channel with PET-MAD, 10 runs (285 atoms): 750 to 3,340 s each on 16 vCPUs (AMD EPYC, Intel Xeon).", "r²SCAN relaxation of the stack in our DFT code, 10 runs (375 atoms): 489 to 903 s each on 16 vCPUs (AMD EPYC, Intel Xeon)."]}